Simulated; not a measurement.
{"formula": "C2H8Co3O10S2", "space_group": "P2_1/c", "property": "electric field gradients and quadrupole couplings", "method": {"name": "r²SCAN+rVV10", "program": "dft", "known_error": "In our tests on 74 crystals, none a known magnet or with a U, 83 quadrupole couplings lay typically 10% from the measured ones, but small ones can be far off, and in four salts with nearly degenerate d orbitals Fe's Mössbauer splittings were mostly 1.6 to 3 times too large."}, "notes": ["The gradients are for atoms at rest. Vzz is the tensor's principal value of largest size. A coupling is the size of eQVzz/h, for the isotope's tabulated quadrupole moment Q (Stone, IAEA, INDC(NDS)-0833, 2021). A site's number counts its element's sites in the structure's order.", "The gradients are those of the magnetic state, whose order, uneven filling of the orbitals or slight distortion can give a site a gradient or an asymmetry that the structure's symmetry forbids. Where it makes a site's atoms differ, the largest is given. An NQR line leaves out the hyperfine field of that order, which would split it.", "Our tests had no ²H. Where water or a CH₃, NH₃ or NH₄ group turns, a measured coupling is an average, and can be far smaller.", "The remaining notes are on the crystal's structure and ground state.", "Without a U, the gap in r²SCAN+rVV10 of a compound with moments on an open d shell can be several times too narrow.", "r²SCAN+rVV10 can choose the wrong magnetic order, or give one to a crystal that really has none."], "values": {"sites": {"Co1": {"Vzz_1e21_V_per_m2": -9.5, "asymmetry": 0.35, "Vzz_axis": "at 79° to its shortest bond (to O)", "isotope": "59Co", "quadrupole_coupling_size_MHz": 96.5, "highest_NQR_line_MHz": 20.4}, "Co2": {"Vzz_1e21_V_per_m2": -9.11, "asymmetry": 0.62, "Vzz_axis": "at 84° to its shortest bond (to O)", "isotope": "59Co", "quadrupole_coupling_size_MHz": 92.6, "highest_NQR_line_MHz": 19.0}, "H1": {"Vzz_1e21_V_per_m2": 3.71, "asymmetry": 0.03, "isotope": "2H", "quadrupole_coupling_size_MHz": 0.257, "highest_NQR_line_MHz": 0.194}, "H2": {"Vzz_1e21_V_per_m2": 4.23, "asymmetry": 0.02, "isotope": "2H", "quadrupole_coupling_size_MHz": 0.293, "highest_NQR_line_MHz": 0.221}, "H3": {"Vzz_1e21_V_per_m2": 2.63, "asymmetry": 0.05, "isotope": "2H", "quadrupole_coupling_size_MHz": 0.182, "highest_NQR_line_MHz": 0.139}, "H4": {"Vzz_1e21_V_per_m2": 2.66, "asymmetry": 0.04, "isotope": "2H", "quadrupole_coupling_size_MHz": 0.184, "highest_NQR_line_MHz": 0.14}, "C": {"Vzz_1e21_V_per_m2": 2.12, "asymmetry": 0.75}, "O1": {"Vzz_1e21_V_per_m2": 7.98, "asymmetry": 0.45, "isotope": "17O", "quadrupole_coupling_size_MHz": 4.94, "highest_NQR_line_MHz": 1.43}, "O2": {"Vzz_1e21_V_per_m2": 11.2, "asymmetry": 0.13, "isotope": "17O", "quadrupole_coupling_size_MHz": 6.92, "highest_NQR_line_MHz": 2.07}, "O3": {"Vzz_1e21_V_per_m2": 13.4, "asymmetry": 0.12, "isotope": "17O", "quadrupole_coupling_size_MHz": 8.32, "highest_NQR_line_MHz": 2.49}, "O4": {"Vzz_1e21_V_per_m2": 13.0, "asymmetry": 0.24, "isotope": "17O", "quadrupole_coupling_size_MHz": 8.07, "highest_NQR_line_MHz": 2.39}, "O5": {"Vzz_1e21_V_per_m2": 12.1, "asymmetry": 0.1, "isotope": "17O", "quadrupole_coupling_size_MHz": 7.49, "highest_NQR_line_MHz": 2.24}, "S": {"Vzz_1e21_V_per_m2": -3.41, "asymmetry": 0.71, "isotope": "33S", "quadrupole_coupling_size_MHz": 5.73, "highest_NQR_line_MHz": 3.1}}}, "structure": {"cell": {"a": 8.928, "b": 5.148, "c": 9.96, "beta": 92.66}, "sites": [["Co", "2a", 0, 0, 0], ["Co", "4e", 0.0823, 0.0228, 0.3599], ["H", "4e", 0.1573, 0.7323, 0.6709], ["H", "4e", 0.1955, 0.1532, 0.5948], ["H", "4e", 0.4178, 0.5217, 0.6328], ["H", "4e", 0.4922, 0.2712, 0.0664], ["C", "4e", 0.4976, 0.5597, 0.4305], ["O", "4e", 0.0582, 0.6585, 0.6823], ["O", "4e", 0.0963, 0.16, 0.552], ["O", "4e", 0.211, 0.6478, 0.4205], ["O", "4e", 0.2945, 0.2192, 0.3457], ["O", "4e", 0.3361, 0.6009, 0.2082], ["S", "4e", 0.3227, -0.0009, 0.8442]], "relaxed_in": "r²SCAN+rVV10", "starting_structure": "a measured one from the Crystallography Open Database"}, "ground_state": {"method": "r²SCAN+rVV10", "program": "dft", "energy_above_hull_meV_per_atom": 152, "magnetic_order": "antiferromagnetic"}, "notes_on_the_results": {"notes": ["By Löwdin's projections, Co1's d orbitals hold 7.30 electrons, and dxy + dx²−y² − (dxz + dyz)/2 − dz² is −0.54, with z along the axis of Vzz; Co2's d orbitals hold 7.28 electrons, and dxy + dx²−y² − (dxz + dyz)/2 − dz² is −0.46, with z along the axis of Vzz. These counts move charge from anions to cations, so they compare only between sites with like neighbours, and to about 0.03 electron. A positive imbalance makes Vzz more positive, but uneven p orbitals, which aren't counted, often outweigh it."]}, "run_times": {"this_property": ["r²SCAN+rVV10 single point with electric field gradients (50 atoms, 90 k-points, spin-polarised): 3.9 min on 16 vCPUs (AMD EPYC).", "r²SCAN+rVV10 single point (50 atoms, 90 k-points, spin-polarised): 3.9 min on 16 vCPUs (AMD EPYC).", "Together these used 2.1 vCPU-hours."]}}